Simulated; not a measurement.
{"formula": "NpO2(SeO3)", "space_group": "P2_1/m", "property": "relaxed structure and formation energy", "method": {"name": "r²SCAN+rVV10", "program": "dft", "known_error": "On compounds of Pa to Cm in our tests, with or without rVV10, it missed over 50 measured formation enthalpies by 0.07 to 0.08 eV per atom and 147 volumes by 2.2% on average."}, "notes": ["The values with spin–orbit coupling rest on a further run, with no atom moved and the spins started along c. All the others leave it out. With Pa to Cm we haven't tested the coupling's effect on the formation energy, which can differ much between functionals.", "The hull is built from a list of measured and predicted phases of these elements, in the same method. Most of those were relaxed by a learned potential and then loosely by DFT, which in a few left the potential's cell as it was.", "In our tests the cohesive energies of Th to Cm missed by up to 1 eV per atom.", "A label such as O1 counts that element's sites, in the structure's order.", "The formation energy is relative to α-Np, trigonal Se and O₂ molecules.", "Our list of phases has no other structure of this formula, so none was compared.", "A partly filled 5f shell has several states in r²SCAN, and a calculation can end in one that is up to 0.1 eV per atom above the lowest, with another gap and another ranking of the magnetic orders.", "The moments on neptunium are the spins alone, without the orbital moment, which opposes the spin and is usually as large or larger. The real moments on neptunium, and their order, may be quite different, or they may vanish.", "Neptunium has no stable isotope, so this crystal is radioactive.", "Its gap is called direct or indirect in the zone of the magnetic cell, which is twice as large as the crystal's primitive cell and folds its bands. r²SCAN puts the filled 5f levels of neptunium too high and the empty ones too low, so the real gap may be much wider than r²SCAN's, as it was by 1.5 to 2 eV in our tests of three dioxides.", "With spin–orbit coupling a gap in r²SCAN+rVV10 is usually too narrow, so it needn't be nearer the real one than the gap without.", "r²SCAN+rVV10 can choose the wrong magnetic order, or give one to a crystal that really has none."], "caution": "Some of these results are doubtful; see the notes after them.", "structure": {"cell": {"a": 4.201, "b": 9.259, "c": 5.26, "beta": 91.66}, "sites": [["Np", "2a", 0, 0, 0], ["Se", "2e", 0.4097, 0.25, 0.6718], ["O", "2e", 0.029, 0.25, 0.7792], ["O", "4f", -0.005, 0.596, 0.7136], ["O", "4f", 0.4902, 0.6036, 0.1428]], "relaxed_in": "r²SCAN+rVV10", "before_relaxation": {"source": "a measured one from the Crystallography Open Database", "space_group": "P2_1/m", "cell": {"a": 4.25, "b": 9.222, "c": 5.384, "beta": 90.04}, "sites": [["Np", "2a", 0, 0, 0], ["Se", "2e", 0.418, 0.25, 0.6876], ["O", "2e", 0.034, 0.25, 0.779], ["O", "4f", 0.003, 0.5941, 0.7204], ["O", "4f", 0.489, 0.6032, 0.1383]]}}, "values": {"formation_energy_eV_per_atom": -2.072, "energy_above_hull_meV_per_atom": 0, "cohesive_energy_eV_per_atom": 5.19, "band_gap_eV": 0.99, "gap_is_direct": true, "least_direct_gap_eV": 0.99, "density_g_per_cm3": 6.43, "volume_Å3_per_atom": 14.61, "magnetic_order": "antiferromagnetic", "kind_of_order_is_decided_in_this_method": false, "net_moment_μB_per_formula_unit": 0.0, "formation_energy_with_spin_orbit_eV_per_atom": -2.08, "band_gap_with_spin_orbit_eV": 0.67, "dimensions_of_bonding": 2, "is_polar": false, "nearest_neighbours_Å": {"Se–O": 1.71, "Np–O": 1.75}, "neighbours": {"Np": "8 O (2 at 1.75 and 6 at 2.37 to 2.59 Å, the nearest two 180° apart) [distorted NpO₈ hexagonal bipyramid]", "Se": "3 O (1 at 1.71 and 2 at 1.72 Å) [SeO₃ trigonal pyramid]", "O1": "1 Se at 1.71 Å and 2 Np at 2.59 Å", "O2": "1 Np at 1.75 Å", "O3": "1 Se at 1.72 Å and 2 Np at 2.37 and 2.48 Å"}, "lowest_mixture_of_other_formulas": [{"formula": "NpSe2O7", "space_group": "P-1", "share_of_atoms": 0.714, "formation_energy_eV_per_atom": -1.683, "structure_is_by_analogy": true}, {"formula": "NpO3", "space_group": "I4/mcm", "share_of_atoms": 0.286, "formation_energy_eV_per_atom": -2.945, "structure_is_by_analogy": true}], "energy_above_that_mixture_meV_per_atom": -29}, "measured": ["Measured at an unlisted temperature: a = 4.250 Å, b = 9.222 Å, c = 5.384 Å and β = 90.04° (Diefenbach et al., Inorganic Chemistry, 2014; COD 4340085). The relaxed volume is 3.1% smaller. In the measured cell, the relaxed fractional coordinates put every atom within 0.10 Å of its measured place.", "Measured: volume 15.07 Å³/atom (296 K, diffraction)."], "notes_on_the_results": {"notes": ["One compound that might be among its lowest competing phases, Np₃O₄(SeO₃)₃ (from the Materials Project, space group Pbca, with 152 atoms in its primitive cell), went uncalculated, so the energy above the hull may be too low.", "DFT reaches this structure both by itself and after a learned potential has taken the relaxation's first steps. No distortion of lower symmetry was looked for, except any that an order of spins or orbitals brings, so the crystal may be unstable against one.", "The lowest orders that were compared lie within 1 meV per magnetic atom of each other, so in this method the crystal would order only below about 10 K, if at all, unless other pairs of spins couple more strongly.", "The strongest bonds, judged by their lengths, form layers, and the shortest contact between those is O–O at 2.87 Å.", "The magnetic order is undecided, since the lowest states are too close to rank with confidence.", "The gap depends on the order: in r²SCAN+rVV10 and on the same k-points, another state, with a net moment of 1.0 μB per formula unit, has a gap that is 0.10 eV narrower."]}, "run_times": {"relaxation_and_ground_state": ["r²SCAN+rVV10 single point, 3 runs (14 atoms): from 34 s (80 k-points, light settings) to 59 s (48 k-points, spin-polarised) on 4 vCPUs (AMD EPYC), summing to 2.4 min.", "r²SCAN+rVV10 single point, 30 runs (spin-polarised): from 22 s (14 atoms, 80 k-points, light settings) to 1.9 min (28 atoms, 40 k-points, light settings) on 16 vCPUs, summing to 26 min.", "r²SCAN+rVV10 relaxation, 6 runs (spin-polarised): from 69 s (14 atoms, 80 k-points, 3 steps) to 5.1 min (14 atoms, 80 k-points, 18 steps) on 16 vCPUs (AMD EPYC), summing to 13 min.", "r²SCAN+rVV10 single point with band energies, 3 runs (28 atoms, spin-polarised): from 53 s (36 k-points, bands at 14 k-points) to 2.2 min (108 k-points, bands at 116 k-points) on 16 vCPUs (AMD EPYC), summing to 4.6 min.", "r²SCAN+rVV10+SOC single point with band energies, 2 runs (28 atoms, 36 k-points): 9.3 min (bands at 14 k-points) and 22 min (with a search for the band edges over many further k-points) on 16 vCPUs (AMD EPYC).", "Together these used 20 vCPU-hours."]}}